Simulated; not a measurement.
{"formula": "BiCdS2Br", "space_group": "C2/m", "property": "Seebeck coefficient against doping and temperature", "of": {"carriers": "holes"}, "method": {"name": "Boltzmann equation at a constant relaxation time, on HSE06's bands with spin–orbit coupling, as our own script fitted them to its levels and r²SCAN's", "program": "The DFT code and BoltzTraP2 26.3.1", "known_error": "In our only tests with gaps over 1 eV in r²SCAN, on three oxides and TiCoSb, whose gaps reach 2.2 eV, it fell short of all 14 measured coefficients, typically by a third. Our checks add no k-points between the lines that a note describes, so a value can occasionally be off by several times what they show, above all where many bands cross near an edge, as in a supercell."}, "notes": ["Each mass is that of one parabolic band with as many holes and the same conductivity or Seebeck coefficient.", "The values without an axis are for grains of all orientations side by side. In so low a symmetry the axes are the conductivity's principal ones, which are found anew at each doping and temperature.", "While one sign of carrier conducts, the coefficient depends on how the relaxation time changes with energy, and not on its length. The second set of values has scattering in proportion to the density of states, which in doped crystals missed measurements by more, nearly always falling short, and sometimes had the wrong sign.", "Doping only moves the Fermi level in the static crystal's bands, which is crude at 10²¹ per cm³. Phonon drag and polarons are left out, and whether the crystal can be so doped or so heated isn't calculated.", "The remaining notes are on the crystal's structure and ground state.", "Without spin–orbit coupling, the gap in r²SCAN of a compound of Pb, Bi or Po can be far wider than the real one, as it is in PbTe and Bi₂Te₃.", "With spin–orbit coupling a gap in r²SCAN is usually too narrow, so it needn't be nearer the real one than the gap without."], "caution": "Some of these results are doubtful; see the notes after them.", "values": {"net_doping_per_cm3": [1e+18, 1e+19, 1e+20, 1e+21], "seebeck_coefficient_microvolt_per_K": {"300 K": [581, 386, 220, 90], "600 K": [717, 519, 325, 150], "900 K": [776, 578, 381, 194]}, "seebeck_coefficient_with_scattering_by_density_of_states_microvolt_per_K": {"300 K": [469, 274, 100, 38], "600 K": [600, 403, 214, 79], "900 K": [682, 484, 290, 125]}, "seebeck_coefficient_by_axis_microvolt_per_K": {"best conducting": {"300 K": [588, 394, 228, 91], "600 K": [718, 520, 326, 145], "900 K": [772, 574, 377, 187]}, "second": {"300 K": [575, 382, 220, 99], "600 K": [719, 522, 328, 150], "900 K": [773, 574, 377, 187]}, "third": {"300 K": [570, 374, 197, 51], "600 K": [705, 507, 316, 169], "900 K": [802, 604, 409, 238]}}, "conductivity_over_relaxation_time_1e18_per_ohm_m_s": {"300 K": [0.024, 0.24, 2.3, 20], "600 K": [0.019, 0.19, 1.9, 16], "900 K": [0.016, 0.16, 1.5, 14]}, "conductivity_over_relaxation_time_by_axis_1e18_per_ohm_m_s": {"best conducting": {"300 K": [0.035, 0.35, 3.4, 30], "600 K": [0.029, 0.29, 2.8, 24], "900 K": [0.023, 0.23, 2.3, 20]}, "second": {"300 K": [0.028, 0.28, 2.6, 23], "600 K": [0.022, 0.22, 2.2, 19], "900 K": [0.018, 0.18, 1.8, 16]}, "third": {"300 K": [0.01, 0.1, 0.98, 5.5], "600 K": [0.0069, 0.068, 0.66, 5.0], "900 K": [0.0058, 0.058, 0.57, 5.2]}}, "fermi_level_below_the_valence_band_top_eV": {"300 K": [-0.1, -0.04, 0.03, 0.14], "600 K": [-0.28, -0.16, -0.04, 0.11], "900 K": [-0.49, -0.31, -0.13, 0.07]}, "conductivity_mass_in_electron_masses": {"300 K": [1.2, 1.2, 1.2, 1.4], "600 K": [1.5, 1.5, 1.5, 1.7], "900 K": [1.8, 1.8, 1.8, 2.0]}, "seebeck_mass_in_electron_masses": {"300 K": [2.0, 2.0, 2.5, 3.2], "600 K": [2.8, 2.8, 2.9, 3.0], "900 K": [3.0, 3.0, 3.0, 3.0]}, "highest_power_factor_over_relaxation_time_1e10_W_per_m_K2_s": {"300 K": 19, "600 K": 37, "900 K": 52}, "doping_at_that_power_factor_per_cm3": {"300 K": 5e+20, "600 K": 8e+20, "900 K": 1e+21}, "seebeck_coefficient_at_that_power_factor_microvolt_per_K": {"300 K": 129, "600 K": 163, "900 K": 194}, "gap_of_these_bands_eV": 2.16}, "structure": {"cell": {"a": 13.073, "b": 4.03, "c": 9.656, "beta": 91.58}, "sites": [["Bi", "4i", 0.283, 0, 0.1941], ["Cd", "2a", 0, 0, 0], ["Cd", "2c", 0, 0, 0.5], ["S", "4i", 0.0812, 0, 0.7564], ["S", "4i", 0.3563, 0, 0.9464], ["Br", "4i", 0.3625, 0, 0.57]], "relaxed_in": "r²SCAN", "starting_structure": "a measured one from the Crystallography Open Database"}, "ground_state": {"method": "r²SCAN", "program": "dft", "energy_above_hull_meV_per_atom": 0, "magnetic_order": "none"}, "notes_on_the_results": {"notes": ["The bands are r²SCAN's, corrected by a fit to HSE06's own levels at 39 k-points. Near the edges the fit misses a point that is left out of it by about 5 meV, on average.", "The bands have a gap of 2.16 eV, against a gap of 1.72 eV in r²SCAN with spin–orbit coupling.", "Within 0.3 eV of their top, the valence bands have maxima at the zone-boundary point k = (1, 0, 0) (one valley) and at a point near k = (0.02, 0.23, 0.13) (2 valleys, 0.19 eV lower). Here k is in the reciprocal axes of the conventional cell. Valleys with a barrier of under 15 meV between them count as one. Where two bands cross, the interpolation can make the crossing look like a valley.", "The sums count the calculated bands' states within 1.2 eV of the band edges, with BoltzTraP2's limit on the Fermi function's argument (fd._FD_XMAX) set to 60. For the second set, our script finds the mean squared velocity at each energy in bins of 0.005 meV, on up to eight randomly shifted k-meshes.", "BoltzTraP2 interpolated the bands from 1,015 k-points that symmetry leaves distinct, and misses further points near the edges by about 1 meV. The crystal's lattice planes lie up to 9.7 Å apart, so each k-point near a band edge was put on a line of 12 across the zone, at right angles to those planes. As a check, the sums were repeated with lines of half as many, and with a Fourier series that is smoother from one line to the next, each time with other random shifts. That changes the given tables of Seebeck coefficients and conductivities by 2% or less, with a coefficient's size taken as at least 86 μV/K and at most 500.", "The highest power factor is sought among the dopings of 10¹⁷ to 10²¹ per cm³ that give the coefficient the carriers' own sign, and leave the Fermi level within 0.5 eV of the gap. At 900 K it is still rising at one of those limits."]}, "run_times": {"this_property": ["r²SCAN+SOC single point with band energies, 8 runs (10 atoms, 40 k-points): from 9 s (bands at 7 k-points) to 33 s (bands at 115 k-points) on 16 vCPUs (AMD EPYC), summing to 2.8 min.", "Gaussian-process model of a hybrid's correction to the bands, 3 runs: 2 to 3 s each on 4 vCPUs (AMD EPYC), summing to 8 s.", "HSE06+SOC single point with band energies, 2 runs (10 atoms, 16 k-points, light settings): 71 s (bands at 14 k-points) and 1.7 min (bands at 18 k-points) on 16 vCPUs (AMD EPYC).", "r²SCAN+SOC single point with band energies, 5 runs (10 atoms, 40 k-points): from 21 s (bands at 122 k-points) to 38 s (bands at 121 k-points) on 16 vCPUs (Intel Xeon), summing to 2.4 min.", "BoltzTraP2, band interpolation and Boltzmann transport, 3 runs (10 atoms, 9 bands): from 13 s to 15 s (both of those: 1,015 irreducible k-points) on 4 vCPUs (AMD EPYC), summing to 42 s.", "BoltzTraP2, band interpolation and search for valleys (10 atoms, 9 bands, 412 irreducible k-points): 4 s on 4 vCPUs (AMD EPYC).", "Together these used 2.2 vCPU-hours."]}}